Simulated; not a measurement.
{"formula": "Sc2MgTiO", "space_group": "P4/mmm", "property": "plasma frequency and Fermi velocity", "method": {"name": "r²SCAN", "program": "The DFT code and BoltzTraP2 26.3.1", "known_error": "In our tests on 28 metals, its plasma frequencies missed the measured ones by 13% in the median and were mostly too high, most of all in the magnets Fe and FeSn, at 1.7 and 2.6 times the measured."}, "notes": ["BoltzTraP2 interpolated the bands from 126 irreducible k-points. The sums over the Fermi surface are at 300 K, without spin–orbit coupling. The plasma frequency is Drude's, unscreened. All electrons are taken to have one mean free path λ, which isn't calculated. Correlations that make electrons heavier are left out.", "These are the figures of the magnetic order that is given, and can change much with that order.", "The remaining notes are on the crystal's structure and ground state.", "r²SCAN can give a metal moments that are too large, or that the real one lacks, and can choose the wrong order."], "structure": {"cell": {"a": 4.429, "c": 4.308}, "sites": [["Sc", "2e", 0, 0.5, 0.5], ["Mg", "1a", 0, 0, 0], ["Ti", "1c", 0.5, 0.5, 0], ["O", "1d", 0.5, 0.5, 0.5]], "relaxed_in": "r²SCAN", "starting_structure": "a calculated one from the Alexandria database"}, "values": {"plasma_frequency_eV": 1.88, "rms_fermi_velocity_1e5_m_per_s": 2.5, "resistivity_times_mean_free_path_1e-16_ohm_m2": 36.6, "lowest_plasma_frequency_eV": 1.76, "highest_plasma_frequency_eV": 1.95, "resistivity_times_mean_free_path_along_best_axis_1e-16_ohm_m2": 36.1, "resistivity_times_mean_free_path_along_worst_axis_1e-16_ohm_m2": 37.6}, "ground_state": {"method": "r²SCAN", "program": "dft", "energy_above_hull_meV_per_atom": 88, "magnetic_order": "antiferromagnetic"}, "notes_on_the_results": {"notes": ["The plasma frequency is 1.95 eV in the ab plane and 1.76 along c, with a root mean square of 1.88. On their own k-mesh, these sums have 0.37 states per eV and atom at the Fermi level.", "The resistivity times λ is 36.1 × 10⁻¹⁶ Ω m² in the ab plane and 37.6 along c, with a harmonic mean of 36.6."]}, "run_times": {"this_property": ["r²SCAN single point with band energies, 3 runs (10 atoms, 8×8×8 k-mesh, spin-polarised): from 12 s (bands at 50 k-points) to 20 s (bands at 320 k-points) on 16 vCPUs, summing to 44 s.", "BoltzTraP2, band interpolation and Boltzmann transport, 2 runs (10 atoms, 12 bands): 4 s (50 irreducible k-points) and 5 s (126 irreducible k-points) on 4 vCPUs (AMD EPYC).", "Together these used 12 vCPU-minutes."]}}